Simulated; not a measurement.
{"formula": "Tl5Te2Br", "space_group": "I4/mcm", "property": "electric field gradients and quadrupole couplings", "method": {"name": "r²SCAN+rVV10", "program": "dft", "known_error": "In our tests on 74 crystals, 83 quadrupole couplings of various elements lay typically 10% from the measured ones, and within 25% four times in five, though small ones can be far off."}, "notes": ["The gradients are for atoms at rest. Vzz is the tensor's principal value of largest size. A coupling is the size of eQVzz/h, for the isotope's tabulated quadrupole moment Q (Stone, IAEA, INDC(NDS)-0833, 2021). A site's number counts its element's sites in the structure's order.", "Spin–orbit coupling is left out, which can move the gradients at and beside Tl and Te. In our tests it moved some heavy elements' by next to nothing, and Bi's in Bi₂Se₃ by over half.", "We haven't compared a gradient at Tl1 and Tl2 with measurement, so the known error doesn't cover it.", "The remaining notes are on the crystal's structure and ground state.", "The ground state's two gaps alone don't show whether spin–orbit coupling has inverted the bands.", "With spin–orbit coupling a gap in r²SCAN+rVV10 is usually too narrow, unless the bands are inverted, so it needn't be nearer the real one than the gap without."], "caution": "Some of these results are doubtful; see the notes after them.", "values": {"sites": {"Tl1": {"Vzz_1e21_V_per_m2": 10.9, "asymmetry": 0.0}, "Tl2": {"Vzz_1e21_V_per_m2": -14.2, "asymmetry": 0.83}, "Te": {"Vzz_1e21_V_per_m2": 4.88, "asymmetry": 0.11}, "Br": {"Vzz_1e21_V_per_m2": 2.83, "asymmetry": 0.0, "Vzz_axis": "along c (towards a neighbouring Tl)", "isotope": "79Br", "quadrupole_coupling_size_MHz": 21.1, "highest_NQR_line_MHz": 10.5}}}, "structure": {"cell": {"a": 9.011, "c": 12.923}, "sites": [["Tl", "4c", 0, 0, 0], ["Tl", "16l", 0.1474, 0.6474, 0.1542], ["Te", "8h", 0.3437, 0.8437, 0], ["Br", "4a", 0, 0, 0.25]], "relaxed_in": "r²SCAN+rVV10", "starting_structure": "a calculated one from the Materials Project"}, "ground_state": {"method": "r²SCAN+rVV10", "program": "dft", "energy_above_hull_meV_per_atom": 0, "magnetic_order": "none"}, "notes_on_the_results": {"notes": ["By Löwdin's projections, Br's p orbital along the axis of Vzz holds 1.75 electrons, and the two across it 1.80 each on average. These counts move charge from anions to cations, so they compare only between sites with like neighbours, and to about 0.03 electron. In our tests an imbalance of under 0.2 electron followed the gradient poorly.", "Where the asymmetry is near 1, Vzz's sign and axis say little.", "The remaining notes are on the crystal's structure and ground state.", "In r²SCAN+rVV10, a gap as narrow as this crystal's is often half the real one, or less."]}, "run_times": {"this_property": ["r²SCAN+rVV10 single point with electric field gradients (16 atoms, 75 k-points): 24 s on 4 vCPUs (AMD EPYC).", "r²SCAN+rVV10 single point (16 atoms, 75 k-points): 26 s on 4 vCPUs (AMD EPYC).", "Together these used 3.3 vCPU-minutes."]}}